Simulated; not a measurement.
{"material": "amorphous SiO₂/largely crystalline HfO₂ with an oxide layer of 75% Sr and 25% Ta", "family": "dipole layers between amorphous silica and largely crystalline hafnia", "design": {"dopant": "Sr", "codopant": "Ta", "share": 25}, "added_cations_1e14_per_cm2": {"Sr": 5.44, "Ta": 1.81}, "method": "Learned potentials made this structure. NEP89 quenched the two films, and PET-MAD relaxed them, and then, with every mass set to 25 u, melted the middle of the stack at 5000 K, held it at 3200 K for 4.5 ps, cooled it to 1400 K in 9 ps and then to 100 K, and relaxed it. r²SCAN at 500 eV (PAW, Γ point, dipole correction) then relaxed it for up to 12 steps, towards 0.12 eV/Å. Atoms tagged 0 stayed where the potentials put them, and those tagged 2 moved as one body. The undoped stacks' and crystalline oxides' values were calculated beforehand in the DFT code, with the same PAW files. A threshold shift is the vacuum step of a blank, which is the same stack with a layer of HfO₂, less this stack's.", "check_against_measurements": "This method missed its check: for six elements, differences between mean shifts were 0.32 V off, where 0.25 was allowed and predicting no change gives 0.44. That supports a large change's direction, and not its size. The other quantities are unchecked. Measured with Sr alone, in other stacks: the most negative of five caps of unknown dose (Kirsch et al., Applied Physics Letters, 2008), whose shifts were 0.25 to 0.6 V in size (Sivasubramani et al., VLSI Symposium 2007).", "limits": "There is no silicon channel, gate metal or fixed charge, and the layer was put at the interface by hand. The potentials have no explicit long-range electrostatics. PET-MAD's energies favour large dipoles more than r²SCAN's do, so it probably exaggerates differences between layers. The slab's free faces can set its gap. The melt's height is fixed by an assumed volume for each oxide, which the added thickness mostly repeats.", "note": "This is one small glass. Its step scatters from glass to glass by 0.6 to 1.2 V, depending on the layer, so only the mean of many is a prediction. A state's shares are as the DFT code divides it among the atoms, and another division would give other shares.", "zero_of_the_shifts": "The blank only adds HfO₂ to HfO₂, which should shift nothing, yet its vacuum step lies 0.26 ± 0.05 V from that of the stack with no layer, for an unknown cause. So the zero of these shifts is unsure by about that much, and those from the blank were mostly more negative than the measured ones.", "threshold_shift_of_all_cells_V": {"mean": -0.908, "standard_error": 0.078, "cells": 128, "mean_from_the_stack_with_no_layer": -0.643}, "r2SCAN": {"vacuum_step_hafnia_less_silica_eV": 0.218, "slab_gap_eV": 3.84, "highest_filled_state_shares": {"O": 0.94, "Si": 0.01, "Hf": 0.05, "Sr": 0.01, "Ta": 0.0}, "lowest_empty_state_shares": {"O": 0.69, "Si": 0.23, "Hf": 0.0, "Sr": 0.07, "Ta": 0.0}, "threshold_shift_V": -1.843, "largest_force_left_eV_per_angstrom": 0.164, "dopants": {"Sr": {"effective_coordination_number": 4.67, "oxygen_bond_angstrom": 2.482, "share_of_its_oxygens_on_Si": 0.7, "share_of_its_oxygens_on_Hf": 0.26}, "Ta": {"effective_coordination_number": 4.81, "oxygen_bond_angstrom": 1.936, "share_of_its_oxygens_on_Si": 0.1, "share_of_its_oxygens_on_Hf": 0.7}}, "Si_O_Si_bridges": 41, "oxygens_on_one_Si": 14, "O_O_bonds": 0}, "structure_from_the_learned_potentials": {"cell_angstrom": [10.5, 10.5, 29.0], "elements": "O Si O O O O O O O O O O O Si Si Si O O Si Si O O O O Si Si O Si Si O Si O Si O O O O Si O Si Si O O O Si O O O O O Si O O O O O O O Si O Si O Si O O Si Si Si Si O O O O Hf O O O Hf O O O Hf O O Hf O O Hf Hf O O Hf O O O O Hf O O O O Hf Hf O Hf O Hf Hf O Hf O O O Hf O O Hf O O Hf O O O Hf Hf O Hf O O O O Hf Hf O O Hf O O O O O Hf O O O Sr Sr O Sr Sr Sr O O O Ta O Sr Ta O O O O O", "tags": "1001100011101111001100100000111001101100011111010110100111100001110011001211212221112211222111111221212222212112122211212211211122122112211122211111111111111111111", "positions_angstrom": [[6.921, 9.368, 12.427], [8.002, 7.991, 5.925], [7.133, 3.147, 7.296], [7.823, 6.505, 9.364], [1.007, 6.096, 13.014], [8.863, 3.274, 5.388], [6.727, 7.056, 5.538], [1.797, 2.548, 8.375], [5.959, 0.197, 14.746], [3.571, 5.063, 12.711], [2.384, 6.274, 10.686], [3.029, 1.208, 6.461], [5.958, 7.96, 14.35], [7.109, 0.022, 11.335], [0.395, 1.423, 14.675], [2.438, 6.237, 12.367], [7.755, 9.486, 5.263], [6.931, 1.698, 5.039], [4.215, 3.844, 11.832], [3.376, 9.078, 12.066], [6.109, 5.636, 7.671], [7.339, 0.576, 7.399], [0.132, 2.116, 10.462], [2.779, 5.827, 8.277], [5.842, 5.8, 6.084], [6.678, 1.872, 8.166], [9.803, 2.257, 7.844], [6.895, 0.259, 5.841], [5.09, 9.252, 9.322], [7.461, 4.674, 16.764], [8.713, 5.701, 16.866], [10.271, 7.116, 8.056], [10.006, 3.238, 6.525], [4.42, 9.854, 13.0], [5.866, 3.908, 11.68], [5.298, 10.439, 5.843], [5.013, 5.978, 9.956], [6.914, 2.739, 11.262], [10.113, 4.796, 6.971], [2.876, 5.554, 6.677], [8.895, 7.682, 8.714], [6.971, 2.399, 9.661], [8.676, 0.454, 11.169], [6.282, 10.192, 9.93], [5.856, 9.401, 13.727], [1.064, 2.835, 15.02], [8.03, 8.326, 7.51], [3.554, 3.971, 10.288], [1.516, 6.285, 6.092], [3.248, 7.599, 12.658], [9.56, 1.74, 11.682], [4.183, 9.732, 8.008], [6.373, 1.361, 11.917], [0.881, 2.665, 5.876], [4.234, 6.1, 5.953], [9.362, 8.483, 9.98], [2.028, 9.845, 11.735], [4.016, 8.986, 10.492], [3.459, 5.511, 9.731], [3.01, 3.944, 6.483], [10.464, 6.344, 6.632], [6.355, 4.455, 5.269], [4.367, 0.51, 7.046], [8.453, 2.983, 11.77], [0.935, 0.208, 8.885], [6.245, 6.488, 9.004], [2.219, 2.569, 6.795], [7.271, 3.165, 5.683], [0.417, 1.689, 8.872], [5.769, 7.979, 8.693], [9.401, 7.14, 5.626], [5.075, 1.674, 7.949], [5.476, 3.99, 18.382], [9.171, 10.079, 23.533], [0.1, 8.74, 16.608], [1.555, 0.249, 14.979], [5.67, 8.615, 22.14], [9.226, 6.025, 19.818], [2.171, 0.838, 21.953], [2.172, 3.363, 22.141], [7.421, 0.872, 23.909], [5.581, 0.189, 16.7], [9.625, 1.006, 15.64], [8.504, 6.961, 17.942], [7.42, 7.497, 22.429], [3.919, 6.123, 23.901], [5.578, 7.131, 18.376], [5.716, 0.739, 19.906], [2.171, 10.08, 23.534], [3.922, 8.931, 23.961], [9.169, 0.832, 21.95], [2.015, 9.128, 16.275], [4.101, 9.271, 16.663], [0.351, 4.613, 20.207], [1.847, 4.638, 18.018], [7.572, 7.303, 20.317], [7.404, 3.345, 18.309], [3.921, 0.873, 23.904], [2.171, 8.613, 22.142], [7.371, 2.108, 20.316], [5.672, 6.089, 21.948], [2.066, 6.039, 19.674], [3.921, 2.248, 22.434], [9.171, 3.358, 22.145], [5.671, 4.832, 23.53], [7.418, 3.682, 23.96], [3.919, 7.499, 22.431], [0.432, 3.319, 18.748], [7.42, 8.931, 23.956], [3.865, 8.592, 18.811], [4.032, 2.015, 20.193], [0.422, 3.68, 23.96], [7.48, 4.791, 19.749], [5.672, 10.081, 23.533], [9.172, 8.61, 22.142], [0.418, 6.121, 23.91], [8.961, 0.802, 19.8], [2.211, 9.89, 18.383], [9.174, 6.082, 21.949], [2.397, 0.788, 19.806], [2.165, 6.087, 21.951], [3.921, 3.682, 23.959], [3.69, 4.754, 19.653], [7.43, 8.632, 18.732], [0.42, 7.493, 22.435], [2.504, 7.258, 18.144], [5.535, 5.696, 19.767], [7.307, 9.367, 16.712], [0.421, 8.929, 23.961], [7.42, 6.124, 23.901], [9.696, 4.866, 17.939], [2.17, 4.831, 23.533], [7.42, 2.245, 22.435], [0.355, 7.198, 20.24], [3.87, 7.189, 20.349], [0.421, 2.245, 22.434], [5.671, 3.365, 22.139], [8.974, 9.054, 14.441], [5.643, 9.685, 18.556], [0.423, 1.651, 20.219], [5.673, 0.839, 21.952], [9.171, 4.83, 23.533], [0.419, 0.87, 23.905], [3.661, 4.313, 16.227], [10.343, 1.477, 13.07], [2.777, 1.318, 10.552], [4.696, 6.772, 15.912], [6.598, 1.453, 18.037], [9.072, 7.077, 13.287], [3.399, 2.067, 14.716], [1.266, 5.365, 15.55], [9.373, 6.057, 15.468], [9.112, 9.853, 18.451], [2.132, 2.232, 18.365], [3.638, 3.517, 17.89], [9.2, 2.293, 18.378], [1.179, 8.569, 9.78], [9.118, 9.716, 16.099], [3.717, 2.455, 12.384], [3.939, 10.004, 20.284], [4.281, 1.792, 16.989], [2.42, 7.512, 15.366], [7.386, 10.031, 20.272]]}, "structure_after_r2SCAN": {"cell_angstrom": [10.5, 10.5, 29.0], "elements": "O Si O O O O O O O O O O O Si Si Si O O Si Si O O O O Si Si O Si Si O Si O Si O O O O Si O Si Si O O O Si O O O O O Si O O O O O O O Si O Si O Si O O Si Si Si Si O O O O Hf O O O Hf O O O Hf O O Hf O O Hf Hf O O Hf O O O O Hf O O O O Hf Hf O Hf O Hf Hf O Hf O O O Hf O O Hf O O Hf O O O Hf Hf O Hf O O O O Hf Hf O O Hf O O O O O Hf O O O Sr Sr O Sr Sr Sr O O O Ta O Sr Ta O O O O O", "tags": "1001100011101111001100100000111001101100011111010110100111100001110011001211212221112211222111111221212222212112122211212211211122122112211122211111111111111111111", "positions_angstrom": [[6.892, 9.196, 12.138], [8.002, 7.991, 5.925], [7.133, 3.147, 7.296], [7.844, 6.498, 9.35], [1.041, 5.648, 12.852], [8.863, 3.274, 5.388], [6.727, 7.056, 5.538], [1.797, 2.548, 8.375], [6.14, -0.207, 14.504], [3.798, 5.306, 12.636], [2.4, 6.259, 10.662], [3.029, 1.208, 6.461], [5.865, 7.568, 13.885], [7.074, -0.024, 11.221], [0.506, 0.823, 14.478], [2.419, 6.229, 12.355], [7.755, 9.486, 5.263], [6.931, 1.698, 5.039], [4.368, 3.984, 11.859], [3.311, 9.137, 11.903], [6.109, 5.636, 7.671], [7.339, 0.576, 7.399], [0.18, 1.955, 10.399], [2.779, 5.827, 8.277], [5.842, 5.8, 6.084], [6.678, 1.872, 8.166], [9.803, 2.257, 7.844], [6.895, 0.259, 5.841], [5.058, 9.202, 9.291], [7.52, 4.105, 16.416], [8.79, 5.107, 16.533], [10.271, 7.116, 8.056], [10.006, 3.238, 6.525], [4.436, 9.717, 12.876], [6.023, 3.926, 11.704], [5.298, 10.439, 5.843], [5.047, 6.049, 9.95], [6.995, 2.689, 11.274], [10.113, 4.796, 6.971], [2.876, 5.554, 6.677], [8.895, 7.682, 8.714], [6.972, 2.406, 9.658], [8.621, 0.392, 10.963], [6.145, 10.269, 9.858], [5.89, 9.069, 13.45], [1.229, 2.197, 14.858], [8.03, 8.326, 7.51], [3.698, 4.031, 10.293], [1.516, 6.285, 6.092], [2.652, 7.82, 12.532], [9.599, 1.545, 11.594], [4.183, 9.732, 8.008], [6.406, 1.313, 11.902], [0.881, 2.665, 5.876], [4.234, 6.1, 5.953], [9.376, 8.486, 9.964], [2.206, 10.183, 11.457], [4.032, 8.73, 10.436], [3.5, 5.558, 9.726], [3.01, 3.944, 6.483], [10.464, 6.344, 6.632], [6.355, 4.455, 5.269], [4.367, 0.51, 7.046], [8.555, 2.848, 11.754], [0.91, 0.133, 8.606], [6.27, 6.512, 8.987], [2.219, 2.569, 6.795], [7.271, 3.165, 5.683], [0.431, 1.602, 8.802], [5.824, 8.001, 8.62], [9.401, 7.14, 5.626], [5.075, 1.674, 7.949], [5.574, 3.377, 18.091], [9.248, 9.498, 23.167], [0.165, 8.047, 16.2], [1.628, -0.4, 14.672], [5.747, 8.034, 21.774], [9.31, 5.438, 19.47], [2.248, 0.257, 21.587], [2.248, 2.782, 21.775], [7.498, 0.291, 23.543], [5.674, -0.382, 16.418], [9.727, 0.396, 15.419], [8.581, 6.376, 17.586], [7.497, 6.915, 22.063], [3.996, 5.542, 23.535], [5.66, 6.538, 18.014], [5.798, 0.169, 19.562], [2.248, 9.499, 23.168], [3.999, 8.35, 23.595], [9.246, 0.251, 21.584], [2.108, 8.394, 15.977], [4.191, 8.676, 16.3], [0.442, 4.048, 19.857], [1.929, 4.082, 17.676], [7.626, 6.702, 19.954], [7.494, 2.761, 17.967], [3.998, 0.292, 23.538], [2.248, 8.032, 21.776], [7.452, 1.529, 19.951], [5.748, 5.508, 21.582], [2.137, 5.491, 19.299], [3.997, 1.667, 22.068], [9.247, 2.777, 21.779], [5.748, 4.251, 23.164], [7.494, 3.101, 23.593], [3.996, 6.918, 22.065], [0.516, 2.741, 18.41], [7.496, 8.349, 23.59], [3.953, 8.028, 18.468], [4.119, 1.446, 19.823], [0.499, 3.098, 23.593], [7.582, 4.206, 19.394], [5.748, 9.5, 23.167], [9.249, 8.028, 21.775], [0.495, 5.54, 23.543], [9.041, 0.218, 19.434], [2.297, 9.322, 18.024], [9.251, 5.501, 21.582], [2.476, 0.213, 19.447], [2.242, 5.506, 21.585], [3.998, 3.101, 23.593], [3.774, 4.208, 19.284], [7.5, 8.04, 18.392], [0.497, 6.912, 22.069], [2.544, 6.743, 17.742], [5.643, 5.117, 19.417], [7.369, 8.712, 16.362], [0.498, 8.348, 23.595], [7.497, 5.542, 23.535], [9.775, 4.278, 17.592], [2.247, 4.25, 23.166], [7.496, 1.664, 22.069], [0.429, 6.636, 19.858], [3.927, 6.622, 19.969], [0.498, 1.663, 22.067], [5.747, 2.784, 21.773], [8.995, 8.527, 14.093], [5.724, 9.097, 18.232], [0.502, 1.077, 19.858], [5.75, 0.258, 21.586], [9.248, 4.249, 23.167], [0.495, 0.289, 23.539], [3.806, 3.725, 15.911], [10.355, 1.073, 12.92], [2.954, 1.62, 10.43], [4.869, 6.195, 15.529], [6.736, 0.845, 17.692], [9.22, 6.498, 13.043], [3.545, 1.394, 14.437], [1.368, 4.702, 15.254], [9.457, 5.439, 15.137], [9.187, 9.262, 18.07], [2.221, 1.678, 18.035], [3.727, 2.953, 17.581], [9.287, 1.722, 18.037], [1.183, 8.628, 9.755], [9.194, 9.095, 15.789], [3.802, 2.623, 12.411], [4.02, 9.437, 19.93], [4.374, 1.188, 16.722], [2.577, 6.815, 14.996], [7.475, 9.448, 19.915]]}, "run_times": ["melt and quench of 2 cells with the learned potential PET-MAD, 64 runs (163 atoms): 2,571 to 5,003 s each on 4 vCPUs (AMD EPYC, Intel Xeon).", "r²SCAN relaxation, 128 runs (163 atoms): 130 to 856 s each on 16 vCPUs (AMD EPYC, Intel Xeon).", "HSE06 single point, 4 runs (163 atoms): 419 to 709 s each on 16 vCPUs (AMD EPYC, Intel Xeon)."]}